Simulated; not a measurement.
{"step": "Mo(CO)6* → Mo(CO)5* + CO*", "face": "Mo(111)", "about": "Part of a network of reactions for the thermal atomic layer deposition of Mo on itself. The slab was cut from the crystal at rev-vdW-DF2's lattice (a = 3.149 Å), and is 9.7 Å thick, with its lowest 50% of atoms held. In rev-vdW-DF2 its surface energy is 8% above that of the lowest face that was tried, (110). In rev-vdW-DF2's tests of this slab with Cl, CO and an adatom, a finer k-mesh than the energies' moved an energy of adsorption by up to 0.03 eV (1.5%), a wider cell (where the site was the same) by 0.010 eV (0.6%), and more held layers by 0.06 eV (3.7%), where the percentages are of those energies' mean size.", "method": "Plane-wave PAW DFT in our DFT code. rev-vdW-DF2 made the structures and vibrations, from starts that learned potentials proposed, and r²SCAN+rVV10, optB88-vdW and RPBE are single points on those structures. optB88-vdW is close kin to rev-vdW-DF2, so their agreement shows little, and RPBE has no dispersion, so it binds large fragments too weakly. A star marks what is adsorbed. Each fragment is alone in its cell on a clean face, where a film that grows is crowded and rough. Energies are electronic, with no zero-point energy unless they say so. The slab is Mo108, with its lowest 54 atoms held, in a cell of 1.55 nm² by 27.5 Å, with a dipole correction. Its k-mesh is 2×2 shifted for structures and 2×2 shifted for energies, which are extrapolated from a Gaussian smearing of 0.2 eV. Each energy had a search for lower electronic states. rev-vdW-DF2's also tested for a magnet, and the other methods have spin only where it found one. Wavenumbers are with the slab held still, so by the reduced mass the stretch of a bond to one of its atoms is too low, by up to about half where that atom is much the lighter. Reactants and products are each at their lowest found, and apart, from runs that aren't among those timed here. For a metal complex that any cycle doses, a whole silane, H2, O2, O3 and N2O, that is only among the forms in which it lands from the gas. Free molecules and solids were relaxed in rev-vdW-DF2 too, in cells and meshes of their own, and each method has one cutoff for them and the slab. Atoms count as bonded within 1.22 times the sum of their covalent radii plus 0.1 Å, and hollows of different stacking aren't told apart.", "search": "The learned potential PET-MAD began 18 scans and 40 guesses with the bonds half made, and refined the lowest, which it also tried at 24 other places. Another learned potential climbed from 32 copies of the lowest tops. DFT tried 4 of the lowest paths, and a lower one may exist. Moves between sites and conformers are taken to be faster than the step. One calculator jumped between all these structures, which is the likely cause of any warning on its trajectory's energy.", "known_errors": ["Against 15 barriers of small molecules on Ru, Rh, Ir and NiAl, derived from measurements (three are those of functionals that match molecular beams, one of them RPBE), the mean absolute error was 0.41 eV (46% of the mean size) in rev-vdW-DF2, 0.50 (55%) in r²SCAN+rVV10, 0.35 (39%) in optB88-vdW and 0.16 (18%) in RPBE. On average rev-vdW-DF2 put the 7 from the gas 0.56 eV (77%) too low, the 5 splittings on the surface 0.29 eV (31%) too low and the 3 recombinations 0.28 eV (22%) too high. In rev-vdW-DF2, 29 differences between them of over 0.2 eV (0.87 on average) were 58% off, and 86% had the right sign. So rev-vdW-DF2 missed our pass mark (0.2 eV and 25%, with differences under 50% off and 85% right in sign). RPBE met it. Trends between faces are barely tested. No measured case had a halogen, a precursor or a large ligand, or was on Mo or a silicide.", "In all 26 whole reactions that were checked against tabulated enthalpies (of metal halides, carbonyls and RuO₄), all four methods put the way from the gaseous precursor to the film too far uphill, by a mean 1.6 to 1.9 eV a molecule (47% to 57% of the mean size). Their spread doesn't show this error, and how it's shared among the steps is unknown.", "A random 162 steps were searched again on PET-MAD alone, about three times as hard and from another seed. In rev-vdW-DF2 its top was over 0.1 eV lower (about 14% of a typical barrier) in 24, and that much higher in 11. Only 10 of the lower ones were converged saddles that lead to the products, and those were at most 0.5 eV lower.", "As a test of the program alone, VASP made r²SCAN+rVV10 single points on the same structures for 1099 steps of smaller fragments without spin. Its barriers differed from our DFT code's by a mean 0.004 eV (0.6% of their mean size), and by at most 0.03."], "outcome": "The top is a saddle that was converged on DFT's forces, with a negative curvature along its mode. DFT relaxations from its two sides gave the structures before and after it. Those could stop at 0.05 eV/Å, so either may be a shelf and no true minimum.", "top_above_the_reactants_eV": {"rev-vdW-DF2": 0.09, "r²SCAN+rVV10": 0.09, "optB88-vdW": 0.06, "RPBE": 0.01, "range": "0.08 eV, of values near zero (0.03 eV without RPBE)"}, "top_above_the_free_molecule_eV": {"rev-vdW-DF2": -4.33, "r²SCAN+rVV10": -4.92, "optB88-vdW": -4.06, "RPBE": -1.82, "range": "3.10 eV, 82% of their mean size (0.86 eV without RPBE)", "signs": "agree"}, "reaction_energy_eV": {"rev-vdW-DF2": -1.07, "r²SCAN+rVV10": -1.22, "optB88-vdW": -0.95, "RPBE": -0.67, "range": "0.55 eV, 56% of their mean size (0.27 eV without RPBE)", "signs": "agree"}, "rates": {"about": "By transition-state theory, at kT/h over the highest in free energy of the top and the two sides, with no tunnelling, diffusion or count of equivalent paths. Where two fragments meet, a constant is per site, and is to be multiplied by both coverages. The adsorbate's atoms vibrate harmonically on a rigid slab, with imaginary modes and those under 50 cm⁻¹ raised to that, which understates the entropy of what is loosely bound.", "°C": [200, 300, 400], "forward": {"rev-vdW-DF2_zero_point_change_to_the_top_eV": -0.01, "rev-vdW-DF2_prefactor_over_the_top_at_300_°C_per_s": "4.2e+12", "log10_rate_constant_per_s": {"rev-vdW-DF2": [11.8, 11.9, 12.0], "r²SCAN+rVV10": [11.7, 11.9, 12.0], "optB88-vdW": [12.0, 12.2, 12.2], "RPBE": [12.6, 12.6, 12.7], "range": [0.9, 0.7, 0.7], "range_without_RPBE": [0.3, 0.3, 0.2]}}, "backward": {"rev-vdW-DF2_zero_point_change_to_the_top_eV": 0.07, "rev-vdW-DF2_prefactor_over_the_top_at_300_°C_per_s": "1.2e+13", "log10_rate_constant_per_s": {"rev-vdW-DF2": [0.0, 2.3, 3.9], "r²SCAN+rVV10": [-1.5, 1.0, 2.8], "optB88-vdW": [1.6, 3.6, 5.0], "RPBE": [5.2, 6.5, 7.5], "range": [6.7, 5.5, 4.7], "range_without_RPBE": [3.1, 2.6, 2.2]}}, "from_the_gas": {"about": "Of an ideal gas that is trapped at every collision, and then either leaves or takes this step, on 15 sites a nm².", "collisions_per_site_and_s_at_10_Pa": [5000.0, 4500.0, 4200.0], "log10_chance_per_collision": {"rev-vdW-DF2": [0.0, 0.0, 0.0], "r²SCAN+rVV10": [0.0, 0.0, 0.0], "optB88-vdW": [0.0, 0.0, 0.0], "RPBE": [0.0, 0.0, 0.0], "range": [0.0, 0.0, 0.0], "range_without_RPBE": [0.0, 0.0, 0.0]}}}, "in_rev-vdW-DF2": {"apart": {"Mo(CO)6*": "Mo to 3 Mo; C to 1 Mo; C to 2 Mo; O to 2 Mo (×2); C to 4 Mo; C to 3 Mo; O to 1 Mo", "Mo(CO)5*": "Mo to 4 Mo; C to 2 Mo (×3); O to 2 Mo (×2); C to 3 Mo; O to 1 Mo (×2)", "CO*": "C to 4 Mo; O to 1 Mo"}, "along_the_path": {"before": {"eV_against_the_top_on_the_structures_mesh": -0.09, "parting_Mo1–C4_Å": 2.3, "bonded": "Mo to 3 Mo; C to 4 Mo; O to 2 Mo (×2); C to 2 Mo; C to 3 Mo; O to 1 Mo; C to 1 Mo"}, "top": {"eV_against_the_top_on_the_structures_mesh": 0.0, "parting_Mo1–C4_Å": 2.49, "bonded": "Mo to 4 Mo; C to 4 Mo; O to 2 Mo; C to 2 Mo; O to 1 Mo (×2); C to 3 Mo; C to 1 Mo"}, "after": {"eV_against_the_top_on_the_structures_mesh": -0.38, "parting_Mo1–C4_Å": 4.0, "bonded": "Mo to 4 Mo; C to 4 Mo (×2); O to 2 Mo; O to 1 Mo (×2); C to 3 Mo; C to 1 Mo"}}, "at_the_top": {"bonds_to_the_slab_Å": {"Mo1–Mo(s)": [2.8, 2.86, 2.98, 3.41], "C2–Mo(s)": [2.17, 2.23, 2.27, 2.46], "O3–Mo(s)": [2.12, 2.17], "C4–Mo(s)": [1.97, 2.32], "O5–Mo(s)": [2.22], "C6–Mo(s)": [2.13, 2.26, 2.46], "O7–Mo(s)": [2.05], "C8–Mo(s)": [2.4]}, "own_bonds_Å": {"Mo1–C2": 2.21, "C2–O3": 1.39, "Mo1–C4": 2.49, "C4–O5": 1.27, "Mo1–C6": 2.23, "C6–O7": 1.31, "Mo1–C8": 2.02, "C8–O9": 1.18, "Mo1–C10": 2.02, "C10–O11": 1.15, "Mo1–C12": 2.03, "C12–O13": 1.15}, "bader_charge_e": -3.22, "bader_charges_e": {"Mo1": 1.25, "C2": -0.37, "O3": -1.04, "C4": 0.13, "O5": -1.14, "C6": -0.04, "O7": -1.1, "C8": 0.61, "O9": -1.1, "C10": 0.9, "O11": -1.09, "C12": 0.87, "O13": -1.1}, "work_function_eV": {"clean": 4.27, "with_it": 4.89}, "d_band_centre_of_the_bonded_atoms_when_clean_eV": -0.16, "largest_move_of_a_slab_atom_Å": 0.32, "wavenumbers_cm-1": "43i 39 52 67 78 88 94 106 128 140 177 260 272 287 314 323 335 359 372 379 396 402 409 413 426 435 443 463 491 509 527 537 561 946 1149 1304 1817 1973 2008", "structure_Å": "Mo1 0.00 0.00 1.88; C2 -1.00 -1.56 0.67; O3 -1.48 -2.74 1.23; C4 2.08 -1.26 1.36; O5 2.33 -2.49 1.57; C6 0.88 1.91 1.14; O7 0.95 3.07 1.73; C8 -1.74 0.87 2.41; O9 -2.62 1.45 2.93; C10 0.53 1.00 3.55; O11 0.76 1.57 4.53; C12 0.08 -1.55 3.18; O13 0.14 -2.43 3.93; Mo(s) -0.05 -1.13 -1.34; Mo(s) -0.09 1.48 -0.71; Mo(s) -2.31 0.17 0.19; Mo(s) 2.24 0.36 0.23; Mo(s) -2.42 -2.46 -0.71; Mo(s) -0.05 -3.74 0.04; Mo(s) 2.25 -2.42 -0.64; Mo(s) 0.08 4.01 0.12"}}, "notes": ["Whatever has over nine atoms other than H is in a wider cell than the rest. Each energy is taken against its own cell's clean slab."], "run_times": ["a search for a fragment's poses with the learned potential PET-MAD (121 atoms): 2,034 s on 16 vCPUs (AMD EPYC).", "a search for a step's saddles with the learned potential PET-MAD (121 atoms): 2,121 s on 16 vCPUs (AMD EPYC).", "rev-vdW-DF2 search for a saddle and its ends in our DFT code, with the learned potential PET-MAD choosing the steps, 2 runs (121 atoms): 1,910 to 12,508 s each on 16 vCPUs (AMD EPYC, Intel Xeon).", "rev-vdW-DF2 relaxation of a slab in our DFT code (108 atoms): 110 s on 16 vCPUs (AMD EPYC).", "rev-vdW-DF2 single point on a slab in our DFT code, with a search for lower electronic states, 3 runs (108 to 121 atoms): 54 to 911 s each on 16 vCPUs (AMD EPYC).", "r²SCAN+rVV10 single point on a slab in our DFT code, with a search for lower electronic states, 2 runs (108 to 121 atoms): 330 to 572 s each on 16 vCPUs (AMD EPYC, Intel Xeon).", "optB88-vdW single point on a slab in our DFT code, with a search for lower electronic states, 2 runs (108 to 121 atoms): 64 to 151 s each on 16 vCPUs (AMD EPYC, Intel Xeon).", "RPBE single point on a slab in our DFT code, with a search for lower electronic states, 2 runs (108 to 121 atoms): 48 to 70 s each on 16 vCPUs (AMD EPYC).", "searches for saddles and their ends with a learned potential, and not DFT (121 atoms): 37 s on one shared H100.", "rev-vdW-DF2 force constants of an adsorbate by finite differences in our DFT code, 3 runs (121 atoms): 966 to 4,985 s each on 16 vCPUs (AMD EPYC, Intel Xeon)."]}